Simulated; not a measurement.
{"formula": "Ba3Fe3TaSi2O14", "space_group": "P321", "property": "lattice thermal conductivity", "of": {"temperature_K": 600}, "method": {"name": "the phonons' Boltzmann equation with three-phonon, four-phonon and isotope scattering but none by spins, and wave-like tunnelling between branches, on forces from r²SCAN+U", "program": "The DFT code, phono3py 4.13 and FourPhonon 1.3, with our own scripts for the force constants", "known_error": "In our test of r²SCAN near 300 K on 7 crystals with such strongly damped phonons, it was typically a factor of 1.4 from the measured value, and mostly too low. None of those was a metal or a magnet, or held hydrogen."}, "notes": ["The crystal is taken as perfectly ordered, and any mixing of its elements on one kind of site, as in a solid solution, would usually lower the conductivity, and greatly if their masses differ widely.", "The conductivity is a mean over directions, for the perfect lattice as it is at 0 K, whether or not that survives to this temperature.", "The force constants were fitted to the forces in 62 randomly displaced supercells, with Born charges found by perturbation theory with PBEsol+U, on the crystal as relaxed in that, with a U of 3.5 eV on Fe.", "The strongest bonds set the cubic forces' share, which says little of a loosely held atom.", "The carriers' medians are weighted by the heat that each mode carries, and that of the free path needn't be the product of the other two. These medians follow whichever modes still carry the heat, so more scattering can raise them.", "Branches are counted from the lowest at each wavevector.", "The phonons' mesh has 225 wavevectors, and a listed mode's share of the heat is that of all its equivalent wavevectors together. The modes nearest Γ also stand for the longer waves that the mesh misses, so their shares, and those of the lowest frequencies, depend on the mesh.", "Tunnelling between branches is in the conductivity, and is left out of the shares of the heat and of the medians.", "The grains' walls are taken to scatter every phonon. The values by axis within one grain have the bulk crystal's tunnelling.", "An element's sites are numbered in the order in which the structure lists them.", "The heat capacity and the diffusivity too are the vibrations' alone.", "Wavevectors q are in the reciprocal axes of the conventional cell.", "The values leave out spin–orbit coupling.", "The remaining notes are on the crystal's structure and ground state.", "In our tests on oxides, the gap in r²SCAN with a U missed measured ones by 0.5 eV on average, and was about as often too wide as too narrow.", "r²SCAN+U can choose the wrong magnetic order, or give one to a crystal that really has none."], "caution": "Some of these results are doubtful; see the notes after them.", "values": {"conductivity_W_per_m_K": 1.3, "conductivity_by_axis_W_per_m_K": {"a": 1.2, "b": 1.2, "c": 1.6}, "isotopically_pure_conductivity_W_per_m_K": 1.3, "conductivity_in_100_nm_grains_W_per_m_K": 1.2, "conductivity_by_axis_within_one_100_nm_grain_W_per_m_K": {"a": 1.1, "b": 1.1, "c": 1.5}, "frequency_below_which_heat_is_carried_in_100_nm_grains_cm-1": {"50%": 48, "90%": 310}, "percent_of_heat_by_the_lowest_three_branches_in_100_nm_grains": 69, "lattice_thermal_diffusivity_mm2_per_s": 0.52, "isochoric_heat_capacity_MJ_per_m3_K": 2.6, "heat_carriers": {"median_free_path_nm": 11, "median_speed_km_per_s": 2.4, "median_lifetime_ps": 3.5, "percent_of_heat_capacity_that_carries_half_the_heat": 0.45}, "frequency_below_which_heat_is_carried_cm-1": {"50%": 44, "90%": 270}, "percent_of_heat_by_frequency_cm-1": {"0 to 100": 79, "100 to 200": 7, "200 to 300": 5, "300 to 400": 1, "400 to 500": 2, "500 to 600": 4, "over 600": 3}, "percent_of_heat_by_branch": {"1": 24, "2": 28, "3": 21, "4": 2, "5": 1, "6": 1, "7 to 69": 23}, "modes_that_carry_the_most_heat": [{"branch": 2, "at": "q = (1/5, 0, 0)", "equivalent_wavevectors": 6, "frequency_cm-1": 27, "speed_km_per_s": 2.8, "lifetime_ps": 10, "percent_of_heat": 6.9}, {"branch": 1, "at": "q = (1/5, 0, 0)", "equivalent_wavevectors": 6, "frequency_cm-1": 23, "speed_km_per_s": 2.5, "lifetime_ps": 12, "percent_of_heat": 6.2}, {"branch": 3, "at": "q = (0, 0, 1/9)", "equivalent_wavevectors": 2, "frequency_cm-1": 39, "speed_km_per_s": 5.3, "lifetime_ps": 8.4, "percent_of_heat": 5.5}, {"branch": 3, "at": "q = (1/5, 0, 0)", "equivalent_wavevectors": 6, "frequency_cm-1": 43, "speed_km_per_s": 4.1, "lifetime_ps": 3.9, "percent_of_heat": 5.5}, {"branch": 1, "at": "q = (0, 1/5, 1/9)", "equivalent_wavevectors": 6, "frequency_cm-1": 29, "speed_km_per_s": 2.6, "lifetime_ps": 9.8, "percent_of_heat": 4.5}, {"branch": 2, "at": "q = (1/5, 0, 1/9)", "equivalent_wavevectors": 6, "frequency_cm-1": 29, "speed_km_per_s": 2.3, "lifetime_ps": 10, "percent_of_heat": 3.8}, {"branch": 2, "at": "q = (0, 1/5, 1/9)", "equivalent_wavevectors": 6, "frequency_cm-1": 33, "speed_km_per_s": 2.7, "lifetime_ps": 6.8, "percent_of_heat": 3.5}, {"branch": 3, "at": "q = (0, 1/5, 1/9)", "equivalent_wavevectors": 6, "frequency_cm-1": 57, "speed_km_per_s": 4.1, "lifetime_ps": 2.9, "percent_of_heat": 3.4}], "heat_capacity_weighted_anharmonic_linewidth_percent_of_frequency": 6.7, "cubic_forces_at_classical_thermal_displacements_percent_of_harmonic": 23, "four_phonon_percent_of_heat_carrying_phonons_scattering": 15, "tunnelling_percent_of_conductivity": 45}, "structure": {"cell": {"a": 8.58, "c": 5.248}, "sites": [["Ba", "3e", 0.4321, 0, 0], ["Fe", "3f", 0.7477, 0, 0.5], ["Ta", "1a", 0, 0, 0], ["Si", "2d", "1/3", "2/3", 0.5231], ["O", "2d", "1/3", "2/3", 0.2187], ["O", "6g", 0.101, 0.2158, 0.2233], ["O", "6g", 0.177, 0.7017, 0.6473]], "relaxed_in": "r²SCAN+U (U = 2.5 eV on Fe)", "starting_structure": "a calculated one from the Materials Project"}, "ground_state": {"method": "r²SCAN+U", "program": "dft", "energy_above_hull_meV_per_atom": 0, "magnetic_order": "ferrimagnetic", "kind_of_order_is_decided_in_this_method": false}, "notes_on_the_results": {"notes": ["The forces are those of the ferrimagnetic state that was calculated, at 0 K. Its spins then have less symmetry than the crystal, so the fit averages the force constants over their domains, and misses the harmonic forces by 0.4%. Heat that the spins carry is left out, and so is their scattering of phonons. That scattering would lower the lattice's part, above all where the spins are disordered. In our test at 300 K, MnF₂, MnO and MnTe, and NiO and Fe₂O₃ with a U, came out at 0.7 to 1.4 times their measured conductivities, but Cr₂O₃ at 3.4 times.", "The conductivity would be 11% higher without four-phonon scattering, and unchanged in the relaxation-time approximation.", "Our own correction for the longest sound waves, which phono3py's mesh samples poorly, gives 11% of the conductivity.", "Tunnelling isn't calculated again for the mean values without four-phonon scattering, with one isotope of each element and in grains, but is held at 0.60 W/(m K).", "By the fitted force constants, the lowest optical mode at Γ is 66 cm⁻¹, with 46% of its kinetic energy on O (44% on O2), 28% on Ta and 24% on Ba; and the lowest mode of the waves that double the cell, at M, is 47 cm⁻¹, with 39% of its kinetic energy on Ta, 38% on O (34% on O2), 11% on Fe and 11% on Ba.", "At 600 K its phonons are strongly damped. Heat then also shifts their frequencies, which is left out, and can change the value by a third or more.", "A separate calculation of its harmonic spectrum, by frozen waves, found no imaginary mode at its own wavevectors.", "The remaining notes are on the crystal's structure and ground state.", "The magnetic order is undecided, since most of the net moment is that of Fe spins, alone or in chains or layers, on which the other spins' couplings largely cancel, and no order was obtained that differs only in that these alternate.", "A non-collinear magnetic order, of which none was calculated, is likely to be lower."]}, "run_times": {"this_property": ["Drawing of randomly displaced supercells: 2 s on 4 vCPUs (Intel Xeon).", "r²SCAN+U single point, 66 runs (spin-polarised): from 17 s (69 atoms, 4 k-points) to 2.1 min (115 atoms, 2×2×2 k-mesh) on 16 vCPUs (AMD EPYC), summing to 39 min.", "PBEsol+U single point (23 atoms, 36 k-points, spin-polarised): 39 s on 4 vCPUs (AMD EPYC).", "PBEsol+U single point (23 atoms, 120 k-points, spin-polarised): 29 s on 16 vCPUs (AMD EPYC).", "PBEsol+U relaxation (23 atoms, 36 k-points, spin-polarised, 8 steps): 29 s on 16 vCPUs (AMD EPYC).", "PBEsol+U single point with band energies, 3 runs (23 atoms, 120 k-points, spin-polarised): from 29 s (bands at 15 k-points) to 59 s (bands at 79 k-points) on 16 vCPUs (AMD EPYC), summing to 2.0 min.", "PBEsol+U DFPT permittivity and Born charges with their ground state (23 atoms, 48 k-points, 360-point k-mesh for the field's response in a reduced basis, spin-polarised): 10 min on 32 vCPUs (AMD EPYC).", "phono3py and FourPhonon, phonon Boltzmann transport with three-phonon scattering and randomly sampled four-phonon processes, after a fit of force constants to given forces (23 atoms, 225 three-phonon q-points): 3.1 min on 16 vCPUs (Intel Xeon).", "Together these used 17 vCPU-hours."]}}